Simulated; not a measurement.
{"formula": "Bi6HfO8(PO4)2", "space_group": "C2", "property": "electronic permittivity and Born charges", "method": {"name": "HSE06 perturbation theory, with the ions held, on the structure from r²SCAN", "program": "dft", "known_error": "In our tests of HSE06 on 19 crystals without moments, the electronic permittivity was typically 2% from the measured one, and at worst 35% too low."}, "notes": ["The indices and the reflectance, at normal incidence, hold well below the gap and above the vibrations, and the polarisability is by Clausius and Mossotti's relation. A single permittivity is a mean over directions, and the single index and the reflectance follow from the mean electronic permittivity. The principal indices are listed lowest first, and the birefringence is their spread.", "Tensors have x along a and y in the plane of a and b, and a Born tensor is that of the atom at its site's listed position, with a row for each direction of the field. An element's sites are numbered in the structure's order.", "The structure's stability wasn't tested in HSE06.", "The values leave out spin–orbit coupling.", "The remaining notes are on the crystal's structure and ground state.", "With spin–orbit coupling a gap in r²SCAN is usually too narrow, so it needn't be nearer the real one than the gap without."], "caution": "Some of these results are doubtful; see the notes after them.", "structure": {"cell": {"a": 15.581, "b": 5.458, "c": 11.429, "beta": 132.78}, "sites": [["Bi", "4c", 0.0089, 0, 0.3503], ["Bi", "4c", 0.1654, 0.4974, 0.6786], ["Bi", "4c", 0.1799, 0.5556, 0.0174], ["Hf", "2a", 0, 0.9827, 0], ["P", "4c", 0.1326, 0.4794, 0.2774], ["O", "2b", 0, 0.2493, 0.5], ["O", "2b", 0, 0.7638, 0.5], ["O", "4c", 0.0507, 0.6972, 0.166], ["O", "4c", 0.0683, 0.2427, 0.172], ["O", "4c", 0.1383, 0.4644, 0.4144], ["O", "4c", 0.1465, 0.7367, 0.8189], ["O", "4c", 0.1474, 0.2304, 0.8142], ["O", "4c", 0.1529, 0.9294, 0.058], ["O", "4c", 0.2486, 0.5017, 0.318]], "relaxed_in": "r²SCAN", "starting_structure": "a guess, made by putting other elements into another crystal's structure, and relaxing or resizing it with learned potentials"}, "values": {"electronic_permittivity": 4.41, "refractive_index": 2.1, "principal_refractive_indices": [2.028, 2.12, 2.151], "birefringence": 0.123, "reflectance_below_the_gap": 0.126, "electronic_polarisability_Å3_per_formula_unit": 45.3, "electronic_permittivity_tensor": [[4.12, 0, 0.04], [0, 4.49, 0], [0.04, 0, 4.62]], "born_charges_e": [{"site": "Bi1", "mean": 4.16, "tensor": [[3.26, 0.01, 0.06], [0.05, 4.48, 0.03], [-0.25, 0.05, 4.74]]}, {"site": "Bi2", "mean": 4.5, "tensor": [[3.37, -0.26, 0.37], [-0.33, 4.52, -0.26], [0.27, -0.04, 5.6]]}, {"site": "Bi3", "mean": 4.21, "tensor": [[3.63, -0.55, -0.29], [-0.32, 4.43, -0.02], [-0.05, 0.16, 4.56]]}, {"site": "Hf", "mean": 5.61, "tensor": [[6.75, 0, 0.2], [0, 5.4, 0], [0.66, 0, 4.67]]}, {"site": "P", "mean": 4.15, "tensor": [[4.89, -0.13, -0.05], [0.11, 3.92, -0.06], [-0.05, -0.12, 3.63]]}, {"site": "O1", "mean": -2.67, "tensor": [[-1.82, 0, -0.21], [0, -2.83, 0], [0.06, 0, -3.37]]}, {"site": "O2", "mean": -2.77, "tensor": [[-1.87, 0, 0.12], [0, -3.04, 0], [0.29, 0, -3.4]]}, {"site": "O3", "mean": -2.35, "tensor": [[-2.14, 0.16, -0.19], [0.21, -2.62, 1.1], [-0.25, 0.87, -2.28]]}, {"site": "O4", "mean": -2.4, "tensor": [[-1.8, -0.06, 0.18], [-0.02, -3.1, -1.38], [0.14, -1.1, -2.3]]}, {"site": "O5", "mean": -2.07, "tensor": [[-2.32, -0.15, 0.92], [-0.17, -1.6, 0.01], [0.97, 0.03, -2.28]]}, {"site": "O6", "mean": -2.64, "tensor": [[-1.91, 0.03, 0.48], [0.5, -2.83, 0.1], [0.46, 0.54, -3.16]]}, {"site": "O7", "mean": -2.54, "tensor": [[-1.98, -0.12, -0.43], [-0.53, -2.69, -0.21], [-0.65, 0.03, -2.94]]}, {"site": "O8", "mean": -2.83, "tensor": [[-3.45, 0.84, -0.88], [0.55, -2.52, -0.42], [-0.87, -0.41, -2.54]]}, {"site": "O9", "mean": -2.28, "tensor": [[-3.09, -0.09, -0.23], [-0.25, -1.76, 0.1], [-0.23, 0.07, -1.98]]}]}, "ground_state": {"method": "r²SCAN", "program": "dft", "energy_above_hull_meV_per_atom": 0, "magnetic_order": "none"}, "notes_on_the_results": {"notes": ["Those differ slightly, which adds to the error of any difference between the runs, and can by itself fail a check.", "The field's k-mesh was a little too coarse. So HSE06's response is corrected by two thirds of the change that r²SCAN shows from that mesh to a converged one, since HSE06's electronic permittivity changed by about that share in our tests. Uncorrected, the mean electronic permittivity is 4.38.", "The remaining notes are on the crystal's structure and ground state.", "Without spin–orbit coupling, a wide gap in r²SCAN of an oxide of Bi is typically within about 10% of the measured edge of absorption."]}, "run_times": {"this_property": ["HSE06 single point (25 atoms, 12 k-points): 43 s on 16 vCPUs (Intel Xeon).", "HSE06 DFPT permittivity and Born charges with their ground state (25 atoms, 12 k-points): 23 min on 16 vCPUs (Intel Xeon).", "r²SCAN DFPT permittivity and Born charges with their ground state (25 atoms, 12 k-points): 2.9 min on 16 vCPUs (Intel Xeon).", "r²SCAN DFPT permittivity and Born charges with their ground state (25 atoms, 24 k-points, further k-points of its own for the field's response): 23 s on 16 vCPUs (AMD EPYC).", "Together these used 7.2 vCPU-hours."]}}